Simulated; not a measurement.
{"material": "amorphous SiO₂/largely crystalline HfO₂ with an oxide layer of 75% Sn and 25% C", "family": "dipole layers between amorphous silica and largely crystalline hafnia", "design": {"dopant": "C", "codopant": "Sn", "share": 75}, "added_cations_1e14_per_cm2": {"C": 1.81, "Sn": 5.44}, "method": "Learned potentials made this structure. NEP89 quenched the two films, and PET-MAD relaxed them, and then, with every mass set to 25 u, melted the middle of the stack at 5000 K, held it at 3200 K for 4.5 ps, cooled it to 1400 K in 9 ps and then to 100 K, and relaxed it. r²SCAN at 500 eV (PAW, Γ point, dipole correction) then relaxed it for up to 12 steps, towards 0.12 eV/Å. Atoms tagged 0 stayed where the potentials put them, and those tagged 2 moved as one body. The undoped stacks' and crystalline oxides' values were calculated beforehand in the DFT code, with the same PAW files. A threshold shift is the vacuum step of a blank, which is the same stack with a layer of HfO₂, less this stack's. In trials with C alone, no chain of bonds joined the silica to the hafnia in 12 of 16 cells. The shift of such a cell is that of two separate faces with the oxide between them, and not of a bonded gate stack. About half of the carbon was free CO₂.", "check_against_measurements": "This method missed its check: for six elements, differences between mean shifts were 0.32 V off, where 0.25 was allowed and predicting no change gives 0.44. That supports a large change's direction, and not its size. The other quantities are unchecked. No measured shift was compared for C. No measured shift was compared for Sn.", "limits": "There is no silicon channel, gate metal or fixed charge, and the layer was put at the interface by hand. The potentials have no explicit long-range electrostatics. PET-MAD's energies favour large dipoles more than r²SCAN's do, so it probably exaggerates differences between layers. The slab's free faces can set its gap. The melt's height is fixed by an assumed volume for each oxide, which the added thickness mostly repeats.", "note": "This is one small glass. Its step scatters from glass to glass by 0.6 to 1.2 V, depending on the layer, so only the mean of many is a prediction. A state's shares are as the DFT code divides it among the atoms, and another division would give other shares.", "zero_of_the_shifts": "The blank only adds HfO₂ to HfO₂, which should shift nothing, yet its vacuum step lies 0.26 ± 0.05 V from that of the stack with no layer, for an unknown cause. So the zero of these shifts is unsure by about that much, and those from the blank were mostly more negative than the measured ones. This layer's mean shift is negative from the blank and positive from the stack with no layer, so the calculation doesn't show which way it moves a threshold.", "threshold_shift_of_all_cells_V": {"mean": -0.036, "standard_error": 0.083, "cells": 109, "mean_from_the_stack_with_no_layer": 0.243}, "r2SCAN": {"vacuum_step_hafnia_less_silica_eV": -3.284, "slab_gap_eV": 2.214, "highest_filled_state_shares": {"Si": 0.03, "O": 0.96, "Hf": 0.0, "C": 0.0, "Sn": 0.01}, "lowest_empty_state_shares": {"Si": 0.03, "O": 0.54, "Hf": 0.04, "C": 0.0, "Sn": 0.38}, "threshold_shift_V": 0.883, "largest_force_left_eV_per_angstrom": 0.061, "dopants": {"C": {"effective_coordination_number": 2.0, "oxygen_bond_angstrom": 1.16, "share_of_its_oxygens_on_Si": 0.0, "share_of_its_oxygens_on_Hf": 0.0}, "Sn": {"effective_coordination_number": 4.85, "oxygen_bond_angstrom": 2.032, "share_of_its_oxygens_on_Si": 0.58, "share_of_its_oxygens_on_Hf": 0.46}}, "Si_O_Si_bridges": 40, "oxygens_on_one_Si": 16, "O_O_bonds": 0}, "structure_from_the_learned_potentials": {"cell_angstrom": [10.5, 10.5, 29.0], "elements": "Si O O O O O Si Si Si O O Si O O O O Si O Si O O Si Si O O O Si O O Si O O Si Si O Si O Si O O Si Si Si O O O O O Si O O O O O O O O O Si O O O Si O Si O Si O O O Si O Hf Hf Hf O O O O O O O O O O O O Hf Hf Hf O O Hf Hf Hf O Hf Hf O Hf Hf O O O O O Hf O O O Hf Hf O Hf O O O Hf O Hf O O O O O O O O Hf O O O O O O Hf Hf Hf O Hf O O O O O C Sn Sn O O O O O O O Sn O C Sn O O O O O O Sn O Sn", "tags": "111000101110100101011000000101000111100011001001010100101011011010010101222211222112211111121122212121211122111121112212211112222212212122211122111111111111111111111111", "positions_angstrom": [[7.114, 7.867, 10.999], [9.009, 5.073, 9.61], [6.485, 8.606, 9.68], [1.648, 9.165, 5.441], [3.771, 7.743, 5.063], [7.476, 1.032, 5.704], [2.992, 2.333, 12.342], [8.667, 5.42, 8.117], [3.067, 7.375, 11.181], [2.1, 1.035, 12.778], [6.349, 2.991, 10.789], [5.131, 8.196, 5.85], [8.785, 7.789, 11.36], [7.151, 5.95, 7.997], [3.136, 3.356, 7.006], [5.302, 7.839, 14.446], [9.757, 3.975, 6.094], [2.006, 8.389, 11.886], [4.71, 3.02, 6.978], [3.999, 2.774, 13.584], [1.681, 4.208, 9.321], [0.182, 9.459, 6.057], [2.316, 7.725, 5.759], [6.136, 0.165, 7.726], [9.752, 8.157, 5.719], [8.655, 4.036, 7.283], [6.038, 0.501, 6.166], [3.818, 2.242, 10.937], [9.465, 2.635, 5.289], [1.52, 4.678, 10.924], [4.958, 1.707, 6.04], [1.26, 6.576, 5.34], [10.224, 6.617, 5.904], [5.471, 2.871, 14.322], [5.502, 2.045, 15.729], [5.164, 2.177, 10.054], [8.016, 0.008, 9.836], [5.891, 5.716, 7.008], [1.317, 1.88, 8.308], [0.708, 3.971, 6.812], [6.532, 10.2, 9.254], [5.127, 8.566, 12.962], [0.189, 0.71, 8.466], [9.818, 6.382, 7.476], [8.613, 1.892, 11.514], [0.458, 9.828, 7.633], [9.933, 0.17, 5.341], [5.479, 0.58, 10.092], [9.016, 1.282, 6.057], [0.19, 5.322, 11.577], [6.062, 6.858, 5.834], [10.455, 0.513, 10.055], [9.345, 1.273, 7.678], [4.539, 5.926, 7.9], [3.495, 7.799, 9.673], [2.402, 7.455, 7.369], [6.815, 6.307, 11.057], [9.585, 5.311, 5.166], [9.1, 0.46, 10.97], [1.918, 3.495, 11.983], [4.741, 8.423, 7.421], [6.636, 8.743, 12.35], [7.383, 2.8, 12.035], [5.104, 2.772, 8.522], [7.91, 9.167, 16.645], [5.697, 9.625, 5.343], [1.774, 3.389, 7.877], [2.64, 5.842, 11.079], [5.662, 4.224, 6.408], [6.372, 9.795, 16.672], [3.788, 7.325, 8.176], [6.551, 2.196, 13.304], [4.38, 4.566, 23.497], [7.88, 9.819, 23.516], [6.13, 1.902, 22.401], [7.88, 0.787, 22.123], [4.39, 5.06, 18.296], [7.936, 8.103, 17.96], [6.132, 8.524, 23.885], [4.381, 3.313, 21.912], [7.884, 8.568, 21.93], [6.24, 7.461, 20.217], [2.705, 10.016, 20.023], [6.128, 5.713, 23.93], [6.127, 0.468, 23.937], [4.129, 10.148, 17.756], [6.113, 2.291, 20.333], [4.44, 3.533, 19.823], [6.102, 6.165, 18.505], [4.396, 8.4, 16.374], [7.675, 1.994, 18.188], [4.38, 0.786, 22.115], [2.665, 6.157, 18.654], [0.86, 3.58, 19.776], [4.38, 9.82, 23.512], [0.88, 0.787, 22.116], [0.88, 4.568, 23.503], [7.785, 3.535, 19.785], [4.382, 8.566, 21.929], [2.585, 0.892, 18.543], [7.879, 4.566, 23.501], [2.632, 4.642, 20.077], [2.63, 0.47, 23.933], [7.887, 5.222, 18.194], [6.254, 10.015, 19.587], [1.197, 4.188, 15.012], [2.632, 7.156, 22.41], [9.627, 3.274, 23.876], [0.782, 2.034, 18.286], [2.788, 9.244, 15.362], [4.528, 9.005, 19.829], [0.942, 8.873, 19.836], [9.633, 8.526, 23.886], [7.869, 8.825, 19.888], [9.52, 2.151, 20.206], [9.354, 10.144, 12.355], [7.881, 6.042, 22.117], [9.629, 1.905, 22.405], [5.977, 6.745, 16.507], [9.632, 7.157, 22.411], [2.632, 5.715, 23.93], [2.694, 7.452, 20.276], [9.608, 9.961, 19.75], [9.541, 7.414, 20.169], [2.585, 2.131, 20.208], [2.631, 3.274, 23.868], [0.876, 3.314, 21.919], [9.631, 0.469, 23.937], [2.63, 1.903, 22.399], [7.88, 3.314, 21.916], [9.615, 4.621, 19.908], [9.63, 5.714, 23.931], [0.882, 6.039, 22.116], [1.2, 9.906, 17.909], [0.881, 8.565, 21.929], [9.741, 6.182, 18.38], [0.88, 9.821, 23.512], [6.131, 7.157, 22.409], [6.129, 3.272, 23.87], [1.074, 8.335, 16.421], [10.108, 7.002, 16.532], [6.147, 4.738, 20.012], [4.382, 6.039, 22.112], [2.63, 8.527, 23.883], [4.254, 9.869, 13.158], [1.905, 4.986, 14.562], [9.124, 8.481, 13.392], [9.522, 1.024, 18.468], [0.966, 7.488, 18.484], [0.807, 1.18, 15.391], [2.743, 7.167, 16.712], [0.453, 8.81, 14.334], [8.008, 4.174, 12.544], [9.031, 10.307, 16.954], [9.252, 1.994, 14.699], [6.634, 6.246, 14.684], [4.434, 7.435, 12.059], [10.287, 1.598, 15.021], [8.729, 5.622, 11.455], [5.825, 4.466, 14.605], [8.291, 6.569, 13.622], [4.298, 2.137, 18.289], [0.962, 5.002, 18.233], [8.09, 8.619, 15.156], [2.612, 5.808, 14.152], [2.235, 9.675, 13.4], [4.534, 7.672, 18.358], [5.838, 1.113, 17.448]]}, "structure_after_r2SCAN": {"cell_angstrom": [10.5, 10.5, 29.0], "elements": "Si O O O O O Si Si Si O O Si O O O O Si O Si O O Si Si O O O Si O O Si O O Si Si O Si O Si O O Si Si Si O O O O O Si O O O O O O O O O Si O O O Si O Si O Si O O O Si O Hf Hf Hf O O O O O O O O O O O O Hf Hf Hf O O Hf Hf Hf O Hf Hf O Hf Hf O O O O O Hf O O O Hf Hf O Hf O O O Hf O Hf O O O O O O O O Hf O O O O O O Hf Hf Hf O Hf O O O O O C Sn Sn O O O O O O O Sn O C Sn O O O O O O Sn O Sn", "tags": "111000101110100101011000000101000111100011001001010100101011011010010101222211222112211111121122212121211122111121112212211112222212212122211122111111111111111111111111", "positions_angstrom": [[7.277, 7.979, 10.836], [9.001, 5.045, 9.611], [6.633, 8.636, 9.501], [1.648, 9.165, 5.441], [3.771, 7.743, 5.063], [7.476, 1.032, 5.704], [3.031, 2.429, 12.263], [8.667, 5.42, 8.117], [3.123, 7.403, 11.096], [2.098, 1.135, 12.585], [6.423, 3.034, 10.675], [5.131, 8.196, 5.85], [8.945, 7.918, 11.148], [7.151, 5.95, 7.997], [3.136, 3.356, 7.006], [5.506, 7.95, 14.114], [9.757, 3.975, 6.094], [2.043, 8.404, 11.769], [4.71, 3.02, 6.978], [4.027, 2.747, 13.532], [1.704, 4.23, 9.304], [0.182, 9.459, 6.057], [2.316, 7.725, 5.759], [6.136, 0.165, 7.726], [9.752, 8.157, 5.719], [8.655, 4.036, 7.283], [6.038, 0.501, 6.166], [3.864, 2.36, 10.884], [9.465, 2.635, 5.289], [1.588, 4.74, 10.872], [4.958, 1.707, 6.04], [1.26, 6.576, 5.34], [10.224, 6.617, 5.904], [5.538, 2.896, 14.153], [5.7, 2.108, 15.554], [5.208, 2.194, 10.024], [7.994, 0.164, 9.868], [5.891, 5.716, 7.008], [1.317, 1.88, 8.308], [0.708, 3.971, 6.812], [6.559, 10.257, 9.227], [5.26, 8.708, 12.662], [0.189, 0.71, 8.466], [9.818, 6.382, 7.476], [8.759, 2.124, 11.415], [0.458, 9.828, 7.633], [9.933, 0.17, 5.341], [5.473, 0.586, 10.092], [9.016, 1.282, 6.057], [0.278, 5.433, 11.522], [6.062, 6.858, 5.834], [10.485, 0.522, 10.05], [9.345, 1.273, 7.678], [4.539, 5.926, 7.9], [3.513, 7.894, 9.626], [2.402, 7.455, 7.369], [6.924, 6.444, 11.12], [9.585, 5.311, 5.166], [9.126, 0.631, 10.928], [1.959, 3.604, 11.983], [4.741, 8.423, 7.421], [6.756, 8.935, 12.084], [7.442, 2.909, 11.923], [5.104, 2.772, 8.522], [8.012, 9.297, 16.232], [5.697, 9.625, 5.343], [1.774, 3.389, 7.877], [2.744, 5.864, 11.012], [5.662, 4.224, 6.408], [6.462, 9.871, 16.246], [3.788, 7.325, 8.176], [6.604, 2.222, 13.131], [4.587, 4.863, 22.985], [8.087, 10.115, 23.003], [6.337, 2.198, 21.888], [8.087, 1.083, 21.611], [4.613, 5.245, 17.819], [8.077, 8.202, 17.523], [6.339, 8.821, 23.372], [4.588, 3.61, 21.4], [8.091, 8.865, 21.418], [6.438, 7.774, 19.74], [2.851, 10.277, 19.587], [6.335, 6.01, 23.418], [6.334, 0.764, 23.424], [4.269, 10.277, 17.411], [6.331, 2.534, 19.815], [4.648, 3.77, 19.314], [6.341, 6.378, 18.027], [4.626, 8.554, 15.924], [7.922, 2.233, 17.75], [4.587, 1.082, 21.603], [2.892, 6.352, 18.162], [1.074, 3.817, 19.265], [4.587, 10.117, 23.0], [1.087, 1.084, 21.604], [1.087, 4.864, 22.99], [8.019, 3.803, 19.272], [4.59, 8.862, 21.416], [2.762, 1.109, 18.082], [8.086, 4.862, 22.988], [2.838, 4.893, 19.606], [2.837, 0.767, 23.421], [8.112, 5.373, 17.734], [6.467, 10.311, 18.951], [0.633, 4.333, 14.745], [2.839, 7.453, 21.897], [9.834, 3.571, 23.363], [0.977, 2.25, 17.778], [2.984, 9.438, 15.038], [4.655, 9.207, 19.298], [1.115, 9.113, 19.332], [9.84, 8.823, 23.374], [8.081, 9.084, 19.382], [9.76, 2.423, 19.717], [9.334, 10.353, 12.328], [8.088, 6.338, 21.605], [9.836, 2.201, 21.892], [6.23, 6.801, 16.047], [9.839, 7.454, 21.898], [2.839, 6.011, 23.418], [2.961, 7.735, 19.749], [9.81, 10.235, 19.311], [9.725, 7.694, 19.673], [2.747, 2.396, 19.715], [2.838, 3.571, 23.356], [1.083, 3.611, 21.406], [9.838, 0.766, 23.425], [2.837, 2.2, 21.886], [8.087, 3.611, 21.403], [9.852, 4.889, 19.455], [9.837, 6.011, 23.418], [1.089, 6.336, 21.604], [1.354, 10.098, 17.45], [1.088, 8.861, 21.416], [9.943, 6.383, 17.902], [1.087, 10.118, 22.999], [6.338, 7.453, 21.896], [6.336, 3.569, 23.357], [1.294, 8.461, 15.998], [10.287, 7.157, 16.079], [6.364, 4.986, 19.547], [4.589, 6.336, 21.599], [2.837, 8.823, 23.37], [4.38, 10.008, 12.835], [1.211, 5.25, 14.338], [9.336, 8.583, 13.128], [9.726, 1.266, 17.996], [1.168, 7.664, 18.041], [0.711, 1.259, 15.011], [2.965, 7.296, 16.26], [0.624, 8.967, 14.047], [7.95, 4.318, 12.505], [9.044, 10.473, 16.654], [9.21, 2.27, 14.419], [6.764, 6.203, 14.202], [4.516, 7.506, 11.912], [10.215, 1.765, 14.676], [8.834, 5.703, 11.415], [5.803, 4.522, 14.364], [8.57, 6.638, 13.431], [4.494, 2.27, 17.909], [1.181, 5.201, 17.722], [8.256, 8.812, 14.762], [1.8, 6.183, 13.971], [2.38, 9.802, 13.113], [4.767, 7.827, 17.878], [6.089, 1.175, 17.246]]}, "run_times": ["melt and quench of 2 cells with the learned potential PET-MAD, 64 runs (168 atoms): 2,251 to 5,944 s each on 4 vCPUs (AMD EPYC, Intel Xeon).", "r²SCAN relaxation, 119 runs (168 atoms): 182 to 920 s each on 16 vCPUs (AMD EPYC, Intel Xeon).", "HSE06 single point, 4 runs (168 atoms): 528 to 928 s each on 16 vCPUs (AMD EPYC, Intel Xeon)."]}